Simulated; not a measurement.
{"material": "amorphous GaNdO₃ on 4H-SiC", "family": "amorphous insulators on GaN and silicon carbide", "design": {"channel": "4H-SiC", "host": "Nd", "guest": "Ga", "share": 0.5, "nitrogen": 0}, "what": "one cell of amorphous GaNdO₃", "formula": "Ga21Nd21O63", "method": "Quenched from the melt with the learned potential PET-MAD, which also gave the vibrations, and relaxed with its cell in r²SCAN (our DFT code). The gap with vibrations is from one snapshot, so its difference from the gap at rest is noisy. A gap is at Γ. It passes over one filled level for every 20 anions, and up to as many empty ones that are spread over fewer than ten atoms. The optical permittivity is from r²SCAN in VASP.", "check_against_measurements": {"summary": "Barriers for holes were compared with 18 photoemission values from three groups, mostly of simple oxides on GaN. A change of insulator within one group's values was 0.63 eV off, against 1.03 eV for predicting no change, but among the metal oxides alone it was hardly better than predicting no change. Barriers for electrons failed the same check (1.6 eV off, no better than no change), and oxynitrides, the interface's own dipole and the other properties are unchecked.", "properties": {"barrier for holes": {"bar": "missed, with an error in a change of 0.63 eV, where 0.5 was allowed and predicting no change gives 1.03", "least_change_taken_as_resolved": "0.65 eV"}}, "failed": {"barrier for electrons": "an error in a change of 1.63 eV, against a bar of 0.50 and 1.60 for predicting no change"}}, "known_limit": "Against 12 measured cases on GaN and SiC, ten of this method's conduction edges were within about 0.8 eV, as often high as low. MgO's was about 3 eV too low, and that of an oxide of Al and Ti 1.5 eV too high. So a change in the barrier for electrons between insulators was no better than predicting none. Where our DFT code holds a lanthanide's 4f shell in the core, it uses pslibrary's PAW files with an added f projector. That projector was set by agreement with VASP, so a repeat in VASP isn't wholly independent.", "caveats": ["The learned potential treated Nd as La. DFT has Nd with its 4f shell in the core, so the edges leave out any 4f levels.", "By our own rule, a cell is partly crystallised if its cations' strongest Bragg peak is over half a perfect crystal's. Glassy ones have 0.15 to 0.4 of it, and some lie between.", "The hybrid's gaps of these glasses can miss those of real films by about 2 eV either way. Silica's is 9.9 eV against a measured 8.9 (Afanas'ev and Stesmans, 2000), and MgO's barriers on GaN are 2.3 eV for holes and 0.1 for electrons, against a measured 1.2 and 2.8 (Supardan and colleagues, 2019)."], "quench_ps": 13.8, "partly_crystallised": false, "density_g_cm3": 5.838, "optical_permittivity_zz": 3.669, "gap_ev": {"r2scan": 3.367, "hse06": 4.384, "dielectric_dependent_pbe0": 5.324, "dielectric_dependent_pbe0_with_vibrations": 5.037}, "cations": {"Ga": {"anions_around": 4.095, "median_bond_angstrom": 1.847}, "Nd": {"anions_around": 6.524, "median_bond_angstrom": 2.432}}, "largest_force_left_ev_angstrom": 0.028, "structure_from_learned_potential": {"lattice_angstrom": [[11.779, 0.0, 0.0], [0.0, 11.779, 0.0], [0.0, 0.0, 11.779]], "sites_fractional": [["O", 0.6825, 0.6135, 0.0886], ["O", 0.7284, 0.971, 0.2164], ["O", 0.3447, 0.8488, 0.1665], ["O", 0.3936, 0.1897, 0.874], ["O", 0.1055, 0.9541, 0.1455], ["O", 0.986, 0.1614, 0.5949], ["Nd", 0.6354, 0.3515, 0.7895], ["Nd", 0.3748, 0.6966, 0.2911], ["Nd", 0.9, 0.0796, 0.7913], ["O", 0.6369, 0.1997, 0.9503], ["Ga", 0.7696, 0.2297, 0.0234], ["O", 0.9313, 0.9055, 0.659], ["O", 0.7451, 0.9587, 0.8301], ["Nd", 0.7612, 0.8178, 0.7039], ["Nd", 0.2174, 0.0783, 0.9297], ["O", 0.649, 0.3541, 0.5692], ["Ga", 0.9029, 0.5489, 0.3329], ["Nd", 0.8632, 0.3208, 0.5597], ["O", 0.8944, 0.7082, 0.8132], ["O", 0.1751, 0.5363, 0.0444], ["Ga", 0.0322, 0.5428, 0.5582], ["Ga", 0.6573, 0.6427, 0.24], ["Ga", 0.9412, 0.3512, 0.8882], ["O", 0.6706, 0.7358, 0.5461], ["O", 0.301, 0.3562, 0.0458], ["O", 0.5757, 0.7761, 0.26], ["Ga", 0.1816, 0.4055, 0.9456], ["O", 0.3491, 0.0909, 0.0787], ["O", 0.5192, 0.144, 0.5034], ["O", 0.5567, 0.5575, 0.3314], ["Ga", 0.5937, 0.9097, 0.1714], ["O", 0.5078, 0.0081, 0.2658], ["O", 0.5037, 0.5762, 0.6339], ["O", 0.1638, 0.699, 0.2207], ["Nd", 0.0762, 0.8063, 0.7879], ["O", 0.9502, 0.5435, 0.1798], ["Ga", 0.1062, 0.0448, 0.2757], ["O", 0.4136, 0.3883, 0.4552], ["O", 0.5495, 0.9176, 0.0248], ["Ga", 0.4725, 0.4287, 0.3165], ["O", 0.7208, 0.5274, 0.7693], ["O", 0.2175, 0.8848, 0.6359], ["O", 0.5453, 0.4282, 0.9565], ["Nd", 0.9521, 0.3083, 0.2023], ["Ga", 0.8699, 0.5618, 0.7557], ["Ga", 0.5656, 0.5768, 0.9858], ["Ga", 0.1171, 0.8027, 0.1035], ["O", 0.1865, 0.8009, 0.9641], ["O", 0.2106, 0.1879, 0.7166], ["O", 0.5042, 0.2933, 0.2493], ["Nd", 0.2814, 0.0345, 0.5028], ["O", 0.2707, 0.0697, 0.3081], ["Ga", 0.5017, 0.2974, 0.5457], ["Nd", 0.5598, 0.8655, 0.4628], ["O", 0.6524, 0.1554, 0.7197], ["O", 0.073, 0.3941, 0.5849], ["O", 0.3432, 0.7044, 0.763], ["O", 0.9718, 0.5022, 0.8596], ["O", 0.9418, 0.0586, 0.2885], ["O", 0.1063, 0.193, 0.2131], ["O", 0.9614, 0.7775, 0.0702], ["O", 0.4384, 0.3378, 0.6822], ["Nd", 0.385, 0.7968, 0.9788], ["Ga", 0.5023, 0.6897, 0.7359], ["O", 0.3576, 0.9493, 0.8406], ["O", 0.8436, 0.3701, 0.0113], ["O", 0.5622, 0.693, 0.8787], ["O", 0.1149, 0.418, 0.2642], ["Nd", 0.4702, 0.2542, 0.0487], ["O", 0.0755, 0.2935, 0.9459], ["Ga", 0.1215, 0.245, 0.6005], ["Nd", 0.6698, 0.5522, 0.519], ["O", 0.2572, 0.4202, 0.8107], ["Nd", 0.1564, 0.763, 0.4687], ["O", 0.8798, 0.5361, 0.601], ["O", 0.0192, 0.611, 0.4166], ["O", 0.291, 0.6284, 0.46], ["Nd", 0.2526, 0.2866, 0.2975], ["Nd", 0.9147, 0.0107, 0.4798], ["O", 0.4302, 0.6149, 0.0685], ["O", 0.1189, 0.646, 0.6355], ["Ga", 0.6606, 0.1135, 0.5746], ["O", 0.1076, 0.961, 0.4212], ["Nd", 0.6516, 0.1498, 0.3055], ["O", 0.7606, 0.23, 0.1779], ["O", 0.5045, 0.8455, 0.6777], ["O", 0.7068, 0.9659, 0.5501], ["O", 0.8578, 0.2906, 0.7718], ["O", 0.8735, 0.4005, 0.3739], ["Ga", 0.3269, 0.5028, 0.0918], ["Ga", 0.3612, 0.999, 0.2035], ["Nd", 0.564, 0.0304, 0.8553], ["Ga", 0.1088, 0.5545, 0.195], ["O", 0.3631, 0.8572, 0.4324], ["Ga", 0.3473, 0.8564, 0.7144], ["Nd", 0.3111, 0.5281, 0.6252], ["O", 0.7708, 0.1657, 0.4702], ["O", 0.3424, 0.4878, 0.2464], ["O", 0.2078, 0.2161, 0.4755], ["Nd", 0.8956, 0.9738, 0.1134], ["Ga", 0.3247, 0.2818, 0.7713], ["O", 0.8792, 0.1251, 0.9876], ["Nd", 0.8747, 0.6162, 0.0105], ["O", 0.0569, 0.9881, 0.8609], ["O", 0.7743, 0.6332, 0.3393]]}, "structure_after_r2scan": {"lattice_angstrom": [[11.513, 0.025, -0.226], [0.025, 11.787, 0.075], [-0.226, 0.075, 11.535]], "sites_fractional": [["O", 0.689, 0.6117, 0.0991], ["O", 0.7369, 0.9734, 0.223], ["O", 0.3427, 0.8552, 0.161], ["O", 0.3608, 0.1753, 0.8908], ["O", 0.1031, 0.9521, 0.1462], ["O", 0.9801, 0.1596, 0.6014], ["Nd", 0.6437, 0.3645, 0.7912], ["Nd", 0.367, 0.6933, 0.2829], ["Nd", 0.8901, 0.0881, 0.7918], ["O", 0.6312, 0.2103, 0.938], ["Ga", 0.7647, 0.2346, 0.0261], ["O", 0.9316, 0.9228, 0.6644], ["O", 0.7419, 0.9532, 0.8408], ["Nd", 0.7729, 0.8263, 0.7113], ["Nd", 0.1819, 0.1129, 0.9908], ["O", 0.6577, 0.3644, 0.5688], ["Ga", 0.9019, 0.5477, 0.335], ["Nd", 0.8578, 0.3163, 0.5615], ["O", 0.9149, 0.7116, 0.8061], ["O", 0.1681, 0.5372, 0.0341], ["Ga", 0.0327, 0.5402, 0.5619], ["Ga", 0.6555, 0.64, 0.2492], ["Ga", 0.9439, 0.3469, 0.8934], ["O", 0.6189, 0.7267, 0.61], ["O", 0.2982, 0.3613, 0.0314], ["O", 0.5712, 0.772, 0.2631], ["Ga", 0.1714, 0.418, 0.9185], ["O", 0.3535, 0.1204, 0.1175], ["O", 0.5283, 0.1558, 0.4881], ["O", 0.554, 0.5536, 0.3426], ["Ga", 0.5998, 0.9087, 0.1801], ["O", 0.5135, 0.9934, 0.2889], ["O", 0.5285, 0.5214, 0.6745], ["O", 0.1656, 0.6918, 0.216], ["Nd", 0.0831, 0.8324, 0.7924], ["O", 0.9442, 0.5554, 0.1824], ["Ga", 0.1061, 0.0462, 0.28], ["O", 0.4067, 0.3888, 0.4723], ["O", 0.5489, 0.9351, 0.032], ["Ga", 0.4591, 0.4291, 0.3279], ["O", 0.7545, 0.5342, 0.8342], ["O", 0.2097, 0.8823, 0.6392], ["O", 0.5472, 0.432, 0.9549], ["Nd", 0.9458, 0.2875, 0.2214], ["Ga", 0.891, 0.5626, 0.7631], ["Ga", 0.5694, 0.5773, 0.9911], ["Ga", 0.1186, 0.8012, 0.0986], ["O", 0.1945, 0.7942, 0.9616], ["O", 0.2412, 0.187, 0.6521], ["O", 0.4859, 0.2956, 0.2531], ["Nd", 0.2734, 0.0345, 0.5126], ["O", 0.2694, 0.0635, 0.3172], ["Ga", 0.5088, 0.2956, 0.5552], ["Nd", 0.539, 0.8666, 0.4644], ["O", 0.6802, 0.1465, 0.7133], ["O", 0.0608, 0.3891, 0.5836], ["O", 0.3807, 0.708, 0.7089], ["O", 0.0014, 0.4923, 0.8647], ["O", 0.9452, 0.0845, 0.282], ["O", 0.1129, 0.1801, 0.1663], ["O", 0.9569, 0.7838, 0.0604], ["O", 0.4666, 0.2918, 0.7054], ["Nd", 0.3978, 0.8032, 0.9813], ["Ga", 0.5339, 0.6629, 0.7342], ["O", 0.3908, 0.9292, 0.8357], ["O", 0.8628, 0.3629, 0.026], ["O", 0.5652, 0.6977, 0.8853], ["O", 0.1083, 0.4035, 0.2489], ["Nd", 0.4698, 0.2642, 0.0429], ["O", 0.0888, 0.2813, 0.9171], ["Ga", 0.1152, 0.2446, 0.5691], ["Nd", 0.6689, 0.5532, 0.5229], ["O", 0.2592, 0.4108, 0.7874], ["Nd", 0.1635, 0.7591, 0.4735], ["O", 0.8716, 0.5348, 0.6065], ["O", 0.0209, 0.6124, 0.4204], ["O", 0.3009, 0.6213, 0.4544], ["Nd", 0.2568, 0.2712, 0.2676], ["Nd", 0.9137, 0.0155, 0.4782], ["O", 0.431, 0.6163, 0.0708], ["O", 0.1321, 0.6353, 0.6394], ["Ga", 0.6613, 0.0986, 0.5686], ["O", 0.0951, 0.9492, 0.4196], ["Nd", 0.6381, 0.1511, 0.3066], ["O", 0.7375, 0.2441, 0.1781], ["O", 0.4551, 0.9582, 0.6127], ["O", 0.7105, 0.9519, 0.5381], ["O", 0.8499, 0.2983, 0.7742], ["O", 0.8714, 0.4002, 0.3773], ["Ga", 0.3227, 0.5045, 0.0843], ["Ga", 0.3644, 0.9969, 0.2157], ["Nd", 0.5598, 0.0411, 0.8487], ["Ga", 0.1069, 0.5459, 0.1899], ["O", 0.3446, 0.8452, 0.4203], ["Ga", 0.3607, 0.8635, 0.6972], ["Nd", 0.3206, 0.5277, 0.6229], ["O", 0.7693, 0.1627, 0.4629], ["O", 0.3317, 0.4872, 0.2436], ["O", 0.1522, 0.2028, 0.4246], ["Nd", 0.8955, 0.9715, 0.1082], ["Ga", 0.3232, 0.2649, 0.7661], ["O", 0.8736, 0.1278, 0.9922], ["Nd", 0.8706, 0.6153, 0.007], ["O", 0.053, 0.0026, 0.8792], ["O", 0.7719, 0.6351, 0.3606]]}, "run_times": ["r²SCAN and HSE06 on the channel's crystal in our DFT code (8 atoms): 8 s on 16 vCPUs (Intel Xeon).", "melt, quench and vibrations of the glass with PET-MAD, 6 runs (105 atoms): 993 to 2,172 s each on 4 vCPUs (AMD EPYC, Intel Xeon).", "r²SCAN relaxation of the glass in our DFT code, 6 runs (105 atoms): 308 to 794 s each on 16 vCPUs (AMD EPYC, Intel Xeon).", "levels of the glass in our DFT code, once with HSE06 and twice with dielectric-dependent PBE0, 6 runs (105 atoms): 303 to 572 s each on 16 vCPUs (AMD EPYC, Intel Xeon).", "melt and quench of the insulator on the channel with PET-MAD, 10 runs (280 atoms): 1,232 to 1,582 s each on 16 vCPUs (AMD EPYC).", "r²SCAN relaxation of the stack in our DFT code, 10 runs (376 atoms): 237 to 1,007 s each on 16 vCPUs (Intel Xeon)."]}